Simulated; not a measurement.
{"formula": "La2CuGaSe5", "space_group": "Cmc2_1", "property": "self-trapping of a carrier as a small polaron", "of": {"carrier": "electron"}, "method": {"name": "r²SCAN+rVV10 supercell at one k-point, searched from several distortions in PBEsol, with the carrier's self-interaction avoided by taking its energy from an orbital of the distorted, neutral cell and its forces from a run with a twentieth of it", "program": "VASP 6.6.1, with our DFT code for the permittivities", "known_error": "In 34 cases in oxides and halides, of which only three were free holes, it agreed with measurement on whether a carrier traps itself."}, "notes": ["Only a few of the crystal's bonds and sites were distorted, so a trap elsewhere isn't ruled out.", "The remaining notes are on the crystal's structure and ground state.", "r²SCAN+rVV10 puts Cu's and Ag's filled d levels too high, so such a compound's gap is typically 0.6 to 1.1 eV too narrow, and can close."], "structure": {"cell": {"a": 4.085, "b": 17.989, "c": 11.919}, "sites": [["La", "4a", 0, 0.1174, 0], ["La", "4a", 0, 0.1323, 0.3838], ["Cu", "4a", 0, 0.2457, 0.6018], ["Ga", "4a", 0, 0.4259, 0.2312], ["Se", "4a", 0, 0.0434, 0.6251], ["Se", "4a", 0, 0.2933, 0.0264], ["Se", "4a", 0, 0.3136, 0.3373], ["Se", "4a", 0, 0.3614, 0.6894], ["Se", "4a", 0, 0.4992, 0.903]], "relaxed_in": "r²SCAN+rVV10", "starting_structure": "a calculated one from the Alexandria database"}, "values": {"trapping_energy_eV": 0.0}, "ground_state": {"method": "r²SCAN+rVV10", "program": "our DFT code", "energy_above_hull_meV_per_atom": 43, "magnetic_order": "none"}, "notes_on_the_results": {"notes": ["The supercell has 54 atoms, and its images lie 10.9 Å apart. In that cell, at one mean-value k-point, away from Γ, VASP relaxed four starting distortions with PBEsol, in which none bound the electron, and then the likeliest of them with r²SCAN+rVV10. In r²SCAN+rVV10, at that k-point, the undistorted cell's lowest empty orbital is 45% on La, 28% on Se and 25% on Ga, counting only what lies within spheres about the atoms, which would miss much of it if it is s-like.", "No self-trapped electron was found. From the likeliest starting structure it spread too far to count as localised in both functionals, even when the forces that it exerts on the atoms were artificially increased. So the trapping energy is given as 0. A large polaron, wider than the cell, isn't ruled out.", "A starting distortion around a single atom was calculated for La and Ga, and for no other element. Much of the conduction-band bottom lies on La, whose 4f levels r²SCAN+rVV10 puts too low, so the result is less certain than usual."]}, "run_times": {"this_property": ["Our DFT code, r²SCAN single point, 2 runs (18 atoms): 20 s (24 k-points) and 55 s (120 k-points) on 4 vCPUs (AMD EPYC).", "Our DFT code, r²SCAN single point with band energies (18 atoms, 81 k-points, bands at 86 k-points): 35 s on 16 vCPUs (AMD EPYC).", "Our DFT code, r²SCAN single point with band energies (18 atoms, 81 k-points, bands at 4 k-points): 49 s on 4 vCPUs (AMD EPYC).", "Our DFT code, r²SCAN DFPT Γ-point phonons, permittivity and Born charges with their ground state (18 atoms, 81 k-points, 192-point k-mesh for the density and further k-points of its own for the field's response): 5.6 min on 16 vCPUs (AMD EPYC).", "pydefect, finite-size charge corrections: 2 s on 4 vCPUs (AMD EPYC)."]}}